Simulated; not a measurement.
{"formula": "CdAl2Se4", "space_group": "I-4", "property": "lattice thermal conductivity", "of": {"temperature_K": 600}, "method": {"name": "the phonons' Boltzmann equation with three-phonon, four-phonon and isotope scattering, and wave-like tunnelling between branches, on forces from r²SCAN+rVV10", "program": "The DFT code, phono3py 4.13 and FourPhonon 1.3, with our own scripts for the force constants", "known_error": "In our test of r²SCAN near 300 K on 44 crystals that are bonded in three dimensions, it lay typically 13% above single crystals' measured values and 50% above polycrystals', and one in ten was off by a factor of 2."}, "notes": ["The conductivity is a mean over directions, for the perfect lattice as it is at 0 K, whether or not that survives to this temperature.", "The force constants were fitted to the forces in 206 randomly displaced supercells, with Born charges found by perturbation theory with r²SCAN.", "The strongest bonds set the cubic forces' share, which says little of a loosely held atom.", "The carriers' medians are weighted by the heat that each mode carries, and that of the free path needn't be the product of the other two. These medians follow whichever modes still carry the heat, so more scattering can raise them.", "Branches are counted from the lowest at each wavevector.", "The phonons' mesh has 1,694 wavevectors, and a listed mode's share of the heat is that of all its equivalent wavevectors together. The modes nearest Γ also stand for the longer waves that the mesh misses, so their shares, and those of the lowest frequencies, depend on the mesh. The four-phonon rates are sampled at random, so the lifetime and share of a mode that is scattered mostly that way can be far off.", "Tunnelling between branches is in the conductivity, and is left out of the shares of the heat and of the medians.", "Wavevectors q are in the reciprocal axes of the conventional cell.", "The remaining notes are on the crystal's structure and ground state.", "The gap in r²SCAN+rVV10 is typically 20 to 30% too narrow, by our tests."], "caution": "The crystal's structure or ground state is in some doubt; see the notes after the results.", "values": {"conductivity_W_per_m_K": 2.2, "conductivity_by_axis_W_per_m_K": {"a": 2.2, "b": 2.2, "c": 2.3}, "isotopically_pure_conductivity_W_per_m_K": 2.2, "conductivity_in_100_nm_grains_W_per_m_K": 1.4, "frequency_below_which_heat_is_carried_in_100_nm_grains_cm-1": {"50%": 40, "90%": 102}, "percent_of_heat_by_the_lowest_three_branches_in_100_nm_grains": 82, "lattice_thermal_diffusivity_mm2_per_s": 1.4, "isochoric_heat_capacity_MJ_per_m3_K": 1.58, "heat_carriers": {"median_free_path_nm": 42, "median_speed_km_per_s": 2.1, "median_lifetime_ps": 18, "percent_of_heat_capacity_that_carries_half_the_heat": 0.69}, "frequency_below_which_heat_is_carried_cm-1": {"50%": 31, "90%": 75}, "percent_of_heat_by_frequency_cm-1": {"0 to 20": 27, "20 to 40": 38, "40 to 60": 22, "60 to 80": 3, "80 to 100": 3, "100 to 120": 2, "over 120": 4}, "percent_of_heat_by_branch": {"1": 34, "2": 30, "3": 24, "4": 1, "5": 1, "6": 2, "7 to 21": 7}, "modes_that_carry_the_most_heat": [{"branch": 3, "at": "q = (1/11, 0, 0)", "equivalent_wavevectors": 4, "frequency_cm-1": 19, "speed_km_per_s": 3.6, "lifetime_ps": 61, "percent_of_heat": 4.0}, {"branch": 1, "at": "q = (1/11, 0, 0)", "equivalent_wavevectors": 4, "frequency_cm-1": 11, "speed_km_per_s": 2.3, "lifetime_ps": 140, "percent_of_heat": 3.7}, {"branch": 3, "at": "q = (1/11, 0, 1/7)", "equivalent_wavevectors": 8, "frequency_cm-1": 28, "speed_km_per_s": 3.9, "lifetime_ps": 27, "percent_of_heat": 3.3}, {"branch": 2, "at": "q = (1/11, 0, 1/7)", "equivalent_wavevectors": 8, "frequency_cm-1": 18, "speed_km_per_s": 2.6, "lifetime_ps": 50, "percent_of_heat": 2.7}, {"branch": 1, "at": "q = (1/11, 0, 1/7)", "equivalent_wavevectors": 8, "frequency_cm-1": 11, "speed_km_per_s": 1.7, "lifetime_ps": 110, "percent_of_heat": 2.6}, {"branch": 3, "at": "q = (0, 0, 1/7)", "equivalent_wavevectors": 2, "frequency_cm-1": 16, "speed_km_per_s": 3.5, "lifetime_ps": 100, "percent_of_heat": 2.5}, {"branch": 2, "at": "q = (1/11, 0, 0)", "equivalent_wavevectors": 4, "frequency_cm-1": 14, "speed_km_per_s": 2.5, "lifetime_ps": 72, "percent_of_heat": 2.4}, {"branch": 1, "at": "q = (1/11, 1/11, 1/7)", "equivalent_wavevectors": 8, "frequency_cm-1": 16, "speed_km_per_s": 2.2, "lifetime_ps": 60, "percent_of_heat": 2.1}], "heat_capacity_weighted_anharmonic_linewidth_percent_of_frequency": 2.4, "cubic_forces_at_classical_thermal_displacements_percent_of_harmonic": 25, "four_phonon_percent_of_heat_carrying_phonons_scattering": 16, "tunnelling_percent_of_conductivity": 5}, "structure": {"cell": {"a": 5.774, "c": 10.72}, "sites": [["Cd", "2a", 0, 0, 0], ["Al", "2b", 0, 0, 0.5], ["Al", "2c", 0, 0.5, 0.25], ["Se", "8g", 0.2343, 0.228, 0.3623]], "relaxed_in": "r²SCAN+rVV10", "starting_structure": "a measured one from the Crystallography Open Database"}, "ground_state": {"method": "r²SCAN+rVV10", "program": "dft", "energy_above_hull_meV_per_atom": 0, "magnetic_order": "none"}, "notes_on_the_results": {"notes": ["The conductivity would be 20% higher without four-phonon scattering, and 1% lower in the relaxation-time approximation.", "Our own correction for the longest sound waves, which phono3py's mesh samples poorly, gives 12% of the conductivity.", "The grains' walls are taken to scatter every phonon. The conductivity in grains includes 0.10 W/(m K) of tunnelling, which was calculated again with the walls' scattering added to the modes' widths.", "Tunnelling isn't calculated again for the mean values without four-phonon scattering and with one isotope of each element, but is held at 0.10 W/(m K).", "By the fitted force constants, the lowest optical mode at Γ is 67 cm⁻¹, moving the atoms mostly perpendicular to c, with 58% of its kinetic energy on Se and 37% on Cd; and the lowest mode of the waves that double the cell, at q = (1/2, 0, 1/2), is 42 cm⁻¹, with 50% of its kinetic energy on Se and 42% on Cd. A mode can be low because its atoms are heavy, so these shares needn't show which atom is held most loosely.", "A separate calculation of its harmonic spectrum, by frozen waves, found no imaginary mode at its own wavevectors.", "The remaining notes are on the crystal's structure and ground state.", "Learned potentials relaxed some other structures of this formula and put them higher, and DFT didn't calculate them, so one may still be lower."]}, "run_times": {"this_property": ["Drawing of randomly displaced supercells: 1 s on 4 vCPUs (Intel Xeon).", "r²SCAN+rVV10 single point, 140 runs: from 9 s (35 atoms, 6 k-points) to 23 s (35 atoms, 16 k-points) on 16 vCPUs (AMD EPYC), summing to 29 min.", "r²SCAN+rVV10 single point, 70 runs: from 14 s (21 atoms, 9 k-points) to 32 s (28 atoms, 9 k-points) on 4 vCPUs (AMD EPYC), summing to 25 min.", "r²SCAN DFPT permittivity and Born charges with their ground state (7 atoms, 5×5×5 k-mesh, further k-points of its own for the field's response): 24 s on 16 vCPUs (AMD EPYC).", "phono3py and FourPhonon, phonon Boltzmann transport with three-phonon scattering and randomly sampled four-phonon processes, after a fit of force constants to given forces (7 atoms, 1,694 three-phonon q-points): 4.4 min on 16 vCPUs (Intel Xeon).", "Together these used 11 vCPU-hours."]}}